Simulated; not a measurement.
{"kind": "the pinning of a ferroelectric domain wall by a point defect", "material": "BaTiO₃", "phase": "the tetragonal perovskite (P4mm), whose non-polar parent is cubic", "condition": "a bulk crystal with a and b held at SrTiO₃'s measured lattice constant (doi:10.1007/s002690000103) and c relaxed, as in an epitaxial film", "wall": "180° wall on (100)", "defect": "W in place of Ti, with a charge of +2", "site": "at (0.5, 0.5, 0.5) of the non-polar parent's cell", "method": "Plane-wave PAW DFT at 0 K, with no applied field and no zero-point energy, in our DFT code, whose builds are named with the runs below. The main method is r²SCAN+rVV10, on whose forces the structures were relaxed. The periodic cell has 180 sites and two walls, and is 35 Å long. Its vectors are held at the clean cell's, midway through a step. The defect repeats every 7.8 Å along the wall, one to 65 Å², and every energy is for that area. A uniform background balances its charge, with no correction. Its images make a charged sheet, whose field can attract a wall that is more polarisable than a domain. One wall was put at 4 places, 3.9 Å apart. At each, the defect began on its own site, wherever the switching had carried that, and its diffusion wasn't searched. Deep in a domain the defect lies 9.7 Å or more from either wall. Each time DFT relaxed it, the learned potential PET-MAD then relaxed 11 shaken copies, and DFT tried the lowest other forms that it found, and those from the wall's other places, if any. A wall's stated distance leaves out any slide or lean of under a fifth of a step. At its lowest place, the host's moves and any empty site count from a clean cell whose wall lies only about there, which can shift them by 0.1 Å or more. A climbing elastic band joins each place to the next. It began on the clean wall's path, and on another too where PET-MAD found a lower one from other orders of the moving rows. The wall was held flat, so that all the rows of atoms in one plane reverse together, and PET-MAD proposed the band's steps. A wall that moves row by row meets lower barriers. The values in r²SCAN, PBEsol, LDA and HSE06 are single points on the main method's structures, which tend to agree better than separate relaxations would. In one test such points' barriers in the LDA and HSE06 changed by 15 mJ/m² with the cell's length, or about a fifth of a typical 180° wall's. Our DFT code's energies are on a shifted 3×3×1 k-mesh, where the relaxations and the images of the bands had 2×2×1, at a cutoff of 540 eV (510 in HSE06). Its search for lower electronic states was on for each of those points, which were closed shells, without spin.", "numerical_checks": "For 55 cases in AlN, GaN and ZnO, a cell of 1.5 or 2 times the area, with longer columns, changed 54 bindings by 0.012 eV on average (7% of their mean size, and 0.15 eV at most, though some under 0.04 eV rose by half or more), and one by 0.22 eV, or 46% (GaN's N vacancy with a charge of +3, which took another form in the wider cell). But the barrier through the defect, less the clean wall's, fell in 46 of the 47 that have one, on average by about 100% of its mean size, and in nine enough to change its sign. For three defects in PbTiO₃, at 2.25 times the area, those two changes were 27% and 87%. For six at HfO₂'s Pbca wall, at twice the area, they were 7% and 104%, and for a charged vacancy the second changed sign. At another of HfO₂'s (010) walls three bindings fell by 8 to 38%, most for a charged vacancy that had held the wall partway through a step. So barriers, and such bindings, hold only for the cell that is named. Other walls of fluorites, and the niobates, hadn't been compared so. In 16 cases VASP's bindings on the same structures differed by 4% on average. Three times as many shaken copies changed none of 15 defects in AlN, HfO₂ and PbTiO₃ by over 1 meV, but shakes can miss a lower form altogether. Only fluorites can have had such starts, and the method says if they did. ", "series": ["The 180° wall on (100), in BaTiO₃, a bulk crystal with a and b held at SrTiO₃'s measured lattice constant (doi:10.1007/s002690000103) and c relaxed, as in an epitaxial film, with a defect at (0.5, 0.5, 0.5) of the non-polar parent's cell, in a supercell of 180 sites, changing the defect"], "lab_check": "No measured barrier or binding energy was found, nor any directly measured wall energy, so those are unchecked. The check on walls' widths was missed. In the main method PbTiO₃'s 90° wall has a width 2ξ of 3.5 Å, against 10 to 15 Å imaged at room temperature (65 to 77% less), and its energy of 70 mJ/m² is 40% above an estimate from those images (both as quoted in arXiv:cond-mat/0109257). Its 180° wall on SrTiO₃'s lattice goes from −90% to +90% in 1.4 cells, against 2 to 3 (arXiv:2209.01912). BaTiO₃'s 90° wall couldn't be compared, since its unstrained tetragonal phase is unstable at 0 K. PbTiO₃'s c/a is 1.086 in the main method and 1.167 in plain r²SCAN, against 1.064 at room temperature (2 and 10% more; doi:10.1107/S2052520616005114). Fe paired with an oxygen vacancy pins walls more than Nb does, as the hardening of PZT suggests (PMC5458888).", "frame": "The wall lies in the xy plane, with the domain A above it and B below, and a step moves it upwards, so that B grows. From the non-polar parent, A's cations are shifted against its anions towards +x, and B's towards −x, and at a 90° wall both towards +z as well. A row is a line of atoms along x.", "meanings": "The binding energy is how far the lowest of the wall's places lies below the defect deep in the domain that it prefers. It's about zero or negative for a defect that repels the wall. The highest climb is the largest rise from any place to a later one as the wall passes, where steps beyond those calculated are taken to have the clean barrier.", "binding_energy_eV": {"r²SCAN+rVV10": 0.002, "r²SCAN": 0.002, "PBEsol": 0.003, "LDA": 0.003, "HSE06": 0.002}, "energy_deep_in_B_less_that_deep_in_A_eV": {"r²SCAN+rVV10": 0.0, "r²SCAN": 0.0, "PBEsol": 0.0, "LDA": 0.0, "HSE06": 0.0}, "clean_wall's_barrier_eV": {"r²SCAN+rVV10": 0.321, "r²SCAN": 0.337, "PBEsol": 0.335, "LDA": 0.378, "HSE06": 0.435}, "barrier_of_the_step_through_the_defect_upwards_and_downwards_eV": {"r²SCAN+rVV10": [0.272, 0.272], "r²SCAN": [0.285, 0.285], "PBEsol": [0.282, 0.282], "LDA": [0.317, 0.318], "HSE06": [0.372, 0.373]}, "highest_climb_to_pass_the_defect_upwards_and_downwards_eV": {"r²SCAN+rVV10": [0.323, 0.324], "r²SCAN": [0.339, 0.34], "PBEsol": [0.338, 0.338], "LDA": [0.38, 0.381], "HSE06": [0.437, 0.437]}, "agreement": "Every method puts the defect's binding energy to the wall within 0.02 of zero. The methods agree on the sign of the barrier of the step through the defect, as the mean of its two directions, less the clean wall's, and span 19% of the largest value. Every method puts the highest climb to pass the defect, in the harder direction, less the clean wall's barrier within 0.02 of zero.", "as_the_wall_passes": {"states": ["defect deep in A", "wall 5.8 Å below the defect", "top of band 1", "wall 1.9 Å below the defect", "top of band 2", "wall 1.9 Å above the defect", "top of band 3", "wall 5.8 Å above the defect", "defect deep in B"], "energies_eV": {"r²SCAN+rVV10": [0.0, -0.002, 0.289, 0.004, 0.275, 0.004, 0.288, -0.002, 0.0], "r²SCAN": [0.0, -0.002, 0.304, 0.004, 0.289, 0.004, 0.304, -0.003, 0.0], "PBEsol": [0.0, -0.002, 0.304, 0.003, 0.284, 0.002, 0.304, -0.003, 0.0], "LDA": [0.0, -0.002, 0.346, 0.003, 0.321, 0.003, 0.345, -0.003, 0.0], "HSE06": [0.0, -0.002, 0.394, 0.007, 0.379, 0.006, 0.394, -0.002, 0.0]}}, "in_r²SCAN+rVV10": {"clean_wall_energy_mJ_per_m2": 18, "single_domain": {"lattice_Å": {"a": 3.905, "c": 4.159}, "tensile_stress_GPa": {"a": -4.9, "c": 0.0}, "change_of_polarisation_as_the_wall_passes_by_Berry_phases_µC_per_cm2": 86.8}, "deep_in_A": {"W in place of Ti": {"distances_to_the_nearest_counter_ions_Å": [1.84, 1.89, 1.89, 1.91, 1.91, 2.13], "Bader_charge": 3.09}, "furthest_move_of_a_host_atom": "O, by 0.11 Å"}, "deep_in_B": {"W in place of Ti": {"distances_to_the_nearest_counter_ions_Å": [1.84, 1.89, 1.89, 1.91, 1.91, 2.13], "Bader_charge": 3.09}, "furthest_move_of_a_host_atom": "O, by 0.11 Å"}, "at_the_lowest_of_the_wall's_places": {"W in place of Ti": {"distances_to_the_nearest_counter_ions_Å": [1.84, 1.89, 1.89, 1.91, 1.91, 2.13], "Bader_charge": 3.09}, "furthest_move_of_a_host_atom": "O, by 0.11 Å"}}, "from_the_last_filled_level_to_the_first_empty_one_on_the_k-mesh_deep_in_A_deep_in_B_and_at_the_lowest_place_eV": {"r²SCAN+rVV10": [2.23, 2.23, 2.23], "HSE06": [3.19, 3.19, 3.19], "with_the_walls_and_no_defect": {"r²SCAN+rVV10": 2.52, "HSE06": 3.63}}, "structure_in_r²SCAN+rVV10": {"about": "The atoms within 3.9 Å of the defect at the lowest of the wall's places, in Å from it.", "atoms": ["W 0.000 0.000 0.000", "O -1.838 -0.001 -0.001", "O 0.131 -0.001 1.882", "O 0.135 -0.001 -1.883", "O 0.111 1.905 -0.001", "O 0.110 -1.907 0.000", "O 2.130 -0.001 0.000", "Ba -2.116 1.973 -1.995", "Ba -2.116 -1.974 -1.995", "Ba -2.121 1.973 1.997", "Ba -2.121 -1.974 1.997", "Ba 2.119 1.986 2.010", "Ba 2.119 -1.987 2.010", "Ba 2.124 1.986 -2.009", "Ba 2.124 -1.987 -2.009"]}, "run_times": ["r²SCAN+rVV10 relaxation of the unit cell in our DFT code, with starts or steps proposed by the learned potential PET-MAD, and its Berry phases, 2 runs (5 atoms): 30 to 33 s each on 8 vCPUs (AMD EPYC).", "r²SCAN+rVV10 relaxations and elastic bands of a clean wall in our DFT code, with starts or steps proposed by the learned potential PET-MAD (45 atoms): 736 s on 8 vCPUs (AMD EPYC).", "r²SCAN+rVV10 single points in our DFT code, with a search for lower electronic states (45 atoms): 212 s on 8 vCPUs (AMD EPYC).", "r²SCAN+rVV10 relaxations and elastic bands of the clean wall in the defect's cell, in our DFT code, with starts or steps proposed by the learned potential PET-MAD (180 atoms): 3,442 s on 16 vCPUs (AMD EPYC).", "r²SCAN+rVV10 relaxations of the defect with the wall at one place, in our DFT code, with starts or steps proposed by the learned potential PET-MAD, 6 runs (180 atoms): 333 to 1,718 s each on 16 vCPUs (AMD EPYC, Intel Xeon).", "r²SCAN+rVV10 relaxations in our DFT code, where the defect's forms at the wall's places differed, from each other's: 13 s on 16 vCPUs (Intel Xeon).", "r²SCAN+rVV10 elastic bands of one step of the wall, in our DFT code, with starts or steps proposed by the learned potential PET-MAD, 3 runs (180 atoms): 699 to 1,699 s each on 16 vCPUs (AMD EPYC, Intel Xeon).", "r²SCAN+rVV10 single points in our DFT code, with a search for lower electronic states, 2 runs (180 atoms): 2,652 to 3,963 s each on 16 vCPUs (AMD EPYC 9755, Intel Xeon).", "r²SCAN single points in our DFT code, with a search for lower electronic states, 2 runs (180 atoms): 2,576 to 2,954 s each on 16 vCPUs (Intel Xeon, Intel Xeon 6975P-C).", "PBEsol single points in our DFT code, with a search for lower electronic states, 2 runs (180 atoms): 816 to 1,127 s each on 16 vCPUs (Intel Xeon, Intel Xeon 6975P-C).", "LDA single points in our DFT code, with a search for lower electronic states, 2 runs (180 atoms): 327 to 1,060 s each on 16 vCPUs (AMD EPYC, AMD EPYC 9755).", "HSE06 single points in our DFT code, with a search for lower electronic states, 2 runs (180 atoms): 205 to 356 s each on one H100."]}